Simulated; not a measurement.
{"material": "amorphous SiO₂/largely crystalline HfO₂ with an oxide layer of 75% V and 25% Mg", "family": "dipole layers between amorphous silica and largely crystalline hafnia", "design": {"dopant": "Mg", "codopant": "V", "share": 75}, "added_cations_1e14_per_cm2": {"Mg": 1.81, "V": 5.44}, "method": "Learned potentials made this structure. NEP89 quenched the two films, and PET-MAD relaxed them, and then, with every mass set to 25 u, melted the middle of the stack at 5000 K, held it at 3200 K for 4.5 ps, cooled it to 1400 K in 9 ps and then to 100 K, and relaxed it. r²SCAN at 500 eV (PAW, Γ point, dipole correction) then relaxed it for up to 12 steps, towards 0.12 eV/Å. Atoms tagged 0 stayed where the potentials put them, and those tagged 2 moved as one body. The undoped stacks' and crystalline oxides' values were calculated beforehand in the DFT code, with the same PAW files. A threshold shift is the vacuum step of a blank, which is the same stack with a layer of HfO₂, less this stack's.", "check_against_measurements": "This method missed its check: for six elements, differences between mean shifts were 0.32 V off, where 0.25 was allowed and predicting no change gives 0.44. That supports a large change's direction, and not its size. The other quantities are unchecked. No measured shift was compared for V.", "limits": "There is no silicon channel, gate metal or fixed charge, and the layer was put at the interface by hand. The potentials have no explicit long-range electrostatics. PET-MAD's energies favour large dipoles more than r²SCAN's do, so it probably exaggerates differences between layers. The slab's free faces can set its gap. The melt's height is fixed by an assumed volume for each oxide, which the added thickness mostly repeats.", "note": "This is one small glass. Its step scatters from glass to glass by 0.6 to 1.2 V, depending on the layer, so only the mean of many is a prediction. A state's shares are as the DFT code divides it among the atoms, and another division would give other shares.", "zero_of_the_shifts": "The blank only adds HfO₂ to HfO₂, which should shift nothing, yet its vacuum step lies 0.26 ± 0.05 V from that of the stack with no layer, for an unknown cause. So the zero of these shifts is unsure by about that much, and those from the blank were mostly more negative than the measured ones. This layer's mean shift is negative from the blank and positive from the stack with no layer, so the calculation doesn't show which way it moves a threshold.", "threshold_shift_of_all_cells_V": {"mean": -0.154, "standard_error": 0.07, "cells": 122, "mean_from_the_stack_with_no_layer": 0.121}, "r2SCAN": {"vacuum_step_hafnia_less_silica_eV": -1.816, "slab_gap_eV": 2.064, "highest_filled_state_shares": {"Si": 0.0, "O": 0.94, "Hf": 0.05, "Mg": 0.0, "V": 0.0}, "lowest_empty_state_shares": {"Si": 0.0, "O": 0.22, "Hf": 0.02, "Mg": 0.0, "V": 0.76}, "threshold_shift_V": -0.016, "largest_force_left_eV_per_angstrom": 0.092, "dopants": {"Mg": {"effective_coordination_number": 4.45, "oxygen_bond_angstrom": 2.019, "share_of_its_oxygens_on_Si": 0.0, "share_of_its_oxygens_on_Hf": 0.67}, "V": {"effective_coordination_number": 3.93, "oxygen_bond_angstrom": 1.737, "share_of_its_oxygens_on_Si": 0.22, "share_of_its_oxygens_on_Hf": 0.43}}, "Si_O_Si_bridges": 45, "oxygens_on_one_Si": 6, "O_O_bonds": 0}, "structure_from_the_learned_potentials": {"cell_angstrom": [10.5, 10.5, 30.0], "elements": "Si O O O O Si O Si O O O O O O O O Si O O O O Si Si O Si Si Si Si O O O O O O O O O Si O O O Si Si O O O Si O Si Si Si Si O O Si O O O O O O O Si Si O O Si Si O Si O O Hf O O O Hf O O Hf O Hf Hf Hf O O O Hf Hf Hf O O O O O O O O O O O Hf O Hf Hf O O O Hf Hf O Hf O Hf O O O O O Hf Hf O O O O O Hf O O O O Hf Hf O Hf O O O O O O O Hf Hf O Mg O O O V V V V O O O O O O O O O O O Mg V O O V", "tags": "1111100110011010000000000111011101111111110010011001101101101011000000012121111111212112121212121221222211211111112122222122211122122111222212221111111111111111111111111", "positions_angstrom": [[0.426, 8.018, 13.223], [5.921, 3.693, 11.162], [7.834, 7.685, 12.211], [1.425, 7.426, 12.072], [4.003, 9.975, 10.676], [8.188, 0.898, 7.025], [1.486, 5.811, 5.376], [3.076, 0.6, 11.338], [9.891, 6.203, 11.059], [5.612, 6.841, 7.372], [10.018, 4.666, 8.635], [8.352, 3.524, 10.083], [10.294, 3.601, 13.7], [2.063, 1.444, 7.996], [8.683, 9.462, 10.583], [3.98, 1.221, 6.047], [5.26, 0.381, 6.618], [0.76, 6.857, 7.691], [5.217, 0.581, 8.218], [10.128, 4.132, 6.129], [8.543, 2.496, 7.351], [6.962, 6.324, 8.171], [1.515, 7.2, 6.285], [6.756, 0.891, 6.213], [4.861, 9.972, 9.326], [1.001, 6.054, 11.306], [8.729, 1.962, 10.403], [8.433, 9.193, 12.164], [9.312, 0.175, 6.05], [4.204, 1.83, 11.176], [7.824, 5.147, 12.118], [1.432, 4.72, 12.116], [3.102, 7.544, 6.499], [9.943, 9.207, 12.741], [6.056, 1.79, 13.025], [2.637, 0.297, 12.85], [6.241, 9.362, 9.888], [9.698, 2.118, 13.432], [1.745, 0.569, 10.339], [9.994, 1.434, 9.437], [6.719, 5.587, 9.606], [7.026, 0.912, 13.977], [1.259, 4.335, 6.089], [4.125, 8.691, 8.633], [1.683, 5.84, 9.878], [7.865, 5.227, 7.305], [2.407, 1.551, 6.365], [9.847, 6.762, 13.54], [1.258, 4.322, 13.671], [0.943, 5.465, 8.512], [9.067, 4.085, 7.384], [7.712, 9.174, 9.314], [1.17, 6.668, 16.882], [0.387, 9.993, 7.915], [8.818, 6.408, 12.277], [7.503, 10.138, 13.07], [1.448, 0.438, 5.669], [7.114, 1.431, 10.619], [8.398, 1.769, 14.338], [7.754, 7.709, 8.604], [9.356, 1.874, 11.893], [8.077, 10.421, 8.37], [7.224, 4.521, 10.717], [5.805, 2.111, 11.454], [0.643, 8.482, 5.732], [5.111, 9.277, 6.293], [0.287, 9.986, 6.292], [4.492, 8.036, 7.177], [2.027, 2.975, 5.632], [0.948, 0.635, 8.916], [1.867, 4.512, 7.592], [0.412, 1.085, 13.787], [8.449, 9.654, 23.086], [3.286, 4.906, 16.241], [4.568, 9.647, 24.572], [6.045, 2.638, 20.568], [10.192, 0.879, 20.509], [3.253, 0.984, 15.273], [6.32, 0.933, 18.562], [10.38, 4.597, 20.586], [3.8, 7.917, 18.86], [4.926, 7.716, 20.576], [0.614, 0.893, 24.183], [2.407, 9.745, 19.069], [7.334, 0.905, 22.803], [8.769, 6.272, 20.945], [9.132, 5.973, 17.457], [5.866, 0.9, 24.196], [7.603, 6.083, 19.266], [3.206, 6.138, 23.092], [4.698, 2.694, 16.503], [1.759, 9.64, 24.61], [3.656, 6.138, 21.013], [4.568, 6.142, 24.574], [3.671, 1.082, 18.886], [1.76, 6.138, 24.611], [8.915, 0.68, 18.842], [7.013, 6.154, 24.624], [1.763, 2.639, 24.61], [0.805, 6.304, 20.487], [4.618, 4.398, 22.608], [0.616, 7.891, 24.187], [4.614, 0.895, 22.611], [0.615, 4.39, 24.186], [2.266, 2.709, 19.199], [1.088, 0.91, 18.862], [4.571, 2.65, 24.565], [6.121, 5.954, 20.689], [5.0, 0.554, 16.909], [10.272, 7.991, 20.528], [5.411, 6.498, 17.255], [4.902, 0.969, 20.506], [3.686, 4.141, 18.897], [7.649, 2.623, 19.184], [9.861, 0.905, 22.599], [3.462, 2.624, 20.97], [9.866, 7.899, 22.603], [4.618, 7.89, 22.614], [9.818, 9.654, 24.557], [5.865, 4.4, 24.198], [8.451, 6.154, 23.092], [0.834, 8.478, 18.568], [7.336, 7.902, 22.806], [7.014, 2.651, 24.618], [7.011, 9.652, 24.615], [8.718, 9.645, 20.917], [4.839, 4.39, 20.505], [6.538, 7.83, 19.275], [2.087, 0.89, 22.795], [9.82, 6.148, 24.565], [6.026, 9.79, 20.645], [8.449, 2.655, 23.087], [3.204, 9.641, 23.093], [0.944, 0.199, 16.009], [7.457, 9.64, 19.263], [3.498, 9.661, 20.823], [9.863, 4.402, 22.602], [2.092, 7.889, 22.802], [7.336, 4.407, 22.808], [2.088, 4.39, 22.797], [8.654, 2.345, 20.908], [9.822, 2.65, 24.559], [5.867, 7.898, 24.201], [3.204, 2.642, 23.088], [0.856, 9.689, 20.757], [10.263, 1.104, 17.333], [3.599, 7.549, 15.817], [2.404, 3.325, 14.248], [6.45, 4.333, 18.663], [1.626, 0.078, 14.487], [10.183, 7.599, 17.461], [9.962, 4.318, 17.437], [3.105, 2.641, 15.744], [9.073, 2.785, 17.391], [2.035, 2.539, 17.0], [3.501, 9.713, 17.242], [1.354, 8.794, 14.323], [8.825, 4.35, 19.36], [0.791, 2.71, 20.685], [6.246, 0.564, 15.34], [9.67, 8.581, 16.342], [0.78, 4.173, 18.644], [5.941, 9.161, 17.197], [8.94, 7.967, 18.896], [4.905, 4.544, 17.4], [2.43, 6.27, 15.812], [1.659, 5.797, 14.335], [0.258, 4.3, 16.066], [4.65, 7.994, 17.277]]}, "structure_after_r2SCAN": {"cell_angstrom": [10.5, 10.5, 30.0], "elements": "Si O O O O Si O Si O O O O O O O O Si O O O O Si Si O Si Si Si Si O O O O O O O O O Si O O O Si Si O O O Si O Si Si Si Si O O Si O O O O O O O Si Si O O Si Si O Si O O Hf O O O Hf O O Hf O Hf Hf Hf O O O Hf Hf Hf O O O O O O O O O O O Hf O Hf Hf O O O Hf Hf O Hf O Hf O O O O O Hf Hf O O O O O Hf O O O O Hf Hf O Hf O O O O O O O Hf Hf O Mg O O O V V V V O O O O O O O O O O O Mg V O O V", "tags": "1111100110011010000000000111011101111111110010011001101101101011000000012121111111212112121212121221222211211111112122222122211122122111222212221111111111111111111111111", "positions_angstrom": [[0.61, 7.902, 13.19], [6.019, 3.661, 11.273], [8.031, 7.61, 12.204], [1.652, 7.221, 12.143], [4.001, 9.967, 10.67], [8.188, 0.898, 7.025], [1.486, 5.811, 5.376], [3.118, 0.63, 11.309], [10.089, 6.015, 11.167], [5.612, 6.841, 7.372], [10.018, 4.666, 8.635], [8.384, 3.509, 10.082], [10.547, 3.463, 13.704], [2.063, 1.444, 7.996], [8.736, 9.421, 10.538], [3.98, 1.221, 6.047], [5.26, 0.381, 6.618], [0.76, 6.857, 7.691], [5.217, 0.581, 8.218], [10.128, 4.132, 6.129], [8.543, 2.496, 7.351], [6.962, 6.324, 8.171], [1.515, 7.2, 6.285], [6.756, 0.891, 6.213], [4.861, 9.972, 9.326], [1.209, 5.874, 11.345], [8.784, 1.961, 10.415], [8.636, 9.11, 12.114], [9.312, 0.175, 6.05], [4.294, 1.814, 11.184], [7.933, 5.105, 12.141], [1.713, 4.533, 12.11], [3.102, 7.544, 6.499], [10.192, 9.06, 12.55], [6.142, 1.631, 13.048], [2.698, 0.314, 12.828], [6.25, 9.375, 9.895], [9.839, 2.032, 13.423], [1.773, 0.603, 10.336], [10.013, 1.428, 9.422], [6.753, 5.569, 9.624], [7.21, 0.818, 13.966], [1.259, 4.335, 6.089], [4.125, 8.691, 8.633], [1.759, 5.768, 9.855], [7.865, 5.227, 7.305], [2.407, 1.551, 6.365], [10.008, 6.703, 13.599], [1.552, 4.087, 13.662], [0.943, 5.465, 8.512], [9.067, 4.085, 7.384], [7.715, 9.174, 9.307], [1.572, 6.275, 17.002], [0.387, 9.993, 7.915], [8.988, 6.313, 12.331], [7.789, 10.079, 13.073], [1.448, 0.438, 5.669], [7.194, 1.406, 10.648], [8.5, 1.791, 14.307], [7.754, 7.709, 8.604], [9.468, 1.877, 11.878], [8.077, 10.421, 8.37], [7.282, 4.512, 10.745], [5.896, 2.064, 11.497], [0.643, 8.482, 5.732], [5.111, 9.277, 6.293], [0.287, 9.986, 6.292], [4.492, 8.036, 7.177], [2.027, 2.975, 5.632], [0.948, 0.635, 8.916], [1.867, 4.512, 7.592], [0.432, 0.882, 13.787], [9.008, 9.352, 23.175], [3.687, 4.572, 16.199], [5.128, 9.346, 24.661], [6.549, 2.337, 20.636], [10.706, 0.586, 20.6], [3.535, 0.757, 15.232], [6.753, 0.555, 18.637], [10.854, 4.272, 20.662], [4.229, 7.715, 18.949], [5.4, 7.44, 20.629], [1.174, 0.591, 24.272], [2.878, 9.45, 19.172], [7.893, 0.604, 22.892], [9.288, 5.99, 21.038], [9.56, 5.672, 17.56], [6.425, 0.598, 24.286], [8.083, 5.811, 19.365], [3.765, 5.837, 23.181], [5.067, 2.386, 16.529], [2.319, 9.339, 24.7], [4.176, 5.845, 21.079], [5.128, 5.84, 24.663], [4.129, 0.77, 18.966], [2.32, 5.836, 24.7], [9.371, 0.4, 18.958], [7.573, 5.852, 24.714], [2.323, 2.337, 24.699], [1.311, 5.966, 20.566], [5.178, 4.096, 22.698], [1.176, 7.589, 24.276], [5.174, 0.594, 22.7], [1.175, 4.089, 24.275], [2.75, 2.408, 19.267], [1.535, 0.626, 18.935], [5.131, 2.348, 24.655], [6.624, 5.69, 20.767], [5.361, 0.262, 16.965], [10.799, 7.661, 20.623], [5.648, 6.209, 17.302], [5.401, 0.66, 20.581], [4.147, 3.848, 18.967], [8.121, 2.33, 19.278], [10.421, 0.603, 22.688], [3.994, 2.324, 21.044], [10.425, 7.597, 22.693], [5.178, 7.588, 22.703], [10.378, 9.352, 24.646], [6.424, 4.099, 24.288], [9.011, 5.852, 23.181], [1.311, 8.162, 18.649], [7.896, 7.6, 22.895], [7.574, 2.35, 24.708], [7.57, 9.35, 24.705], [9.268, 9.339, 21.02], [5.342, 4.104, 20.556], [6.975, 7.569, 19.259], [2.647, 0.589, 22.884], [10.379, 5.847, 24.654], [6.572, 9.499, 20.8], [9.009, 2.353, 23.177], [3.764, 9.34, 23.182], [1.202, 0.133, 15.998], [7.97, 9.338, 19.422], [4.031, 9.378, 20.921], [10.422, 4.1, 22.692], [2.651, 7.587, 22.891], [7.895, 4.106, 22.897], [2.647, 4.088, 22.886], [9.19, 2.059, 20.992], [10.381, 2.348, 24.648], [6.426, 7.596, 24.29], [3.763, 2.34, 23.177], [1.385, 9.384, 20.824], [10.67, 0.879, 17.452], [3.856, 7.262, 15.799], [2.644, 3.047, 14.256], [6.884, 4.07, 18.73], [1.778, -0.012, 14.44], [10.656, 7.291, 17.57], [10.369, 4.023, 17.511], [3.465, 2.383, 15.754], [9.434, 2.508, 17.494], [2.483, 2.27, 17.086], [3.823, 9.453, 17.266], [1.508, 8.727, 14.281], [9.25, 4.059, 19.483], [1.322, 2.413, 20.788], [6.512, 0.36, 15.337], [10.159, 8.276, 16.446], [1.186, 3.829, 18.712], [6.232, 8.818, 17.051], [9.422, 7.652, 19.013], [5.32, 4.227, 17.419], [2.779, 5.928, 15.833], [1.913, 5.542, 14.386], [0.624, 3.94, 16.124], [4.945, 7.722, 17.262]]}, "run_times": ["melt and quench of 2 cells with the learned potential PET-MAD, 64 runs (169 atoms): 4,422 to 5,879 s each on 4 vCPUs (AMD EPYC).", "r²SCAN relaxation, 128 runs (169 atoms): 109 to 1,428 s each on 16 vCPUs (AMD EPYC, Intel Xeon).", "HSE06 single point, 4 runs (169 atoms): 686 to 1,022 s each on 16 vCPUs (AMD EPYC)."]}